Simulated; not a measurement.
{"formula": "TlPbCrCl6", "space_group": "P312", "property": "relaxed structure and formation energy", "method": {"name": "r²SCAN+U+rVV10 (U = 1 eV on Cr)", "program": "dft", "known_error": "On oxides and halides with a U in our tests, it missed measured formation enthalpies by 0.03 eV per atom and volumes by 2% on average. Its competing phases and elements may have used any of our builds. Put on one zero, their energies agreed within 0.13 meV per atom in nine of ten, but about one magnetic run in fifty ended in another state."}, "notes": ["A learned potential took the relaxation's first steps, and DFT finished it. No distortion of lower symmetry was looked for, except any that an order of spins or orbitals brings, so the crystal may be unstable against one.", "The values with spin–orbit coupling rest on a further run, with no atom moved and the spins started along c. All the others leave it out. In our tests on four compounds of Pb, formation energies lay 0.12 eV per atom below measured enthalpies on average without the coupling, and 0.03 below with it.", "The hull is built from a list of measured and predicted phases of these elements, in the same method. Most of those were relaxed by a learned potential and then loosely by DFT, which in a few left the potential's cell as it was.", "The energies of the metals with a U, and of O₂, F₂ and Cl₂, each have a shift that is fitted to measured formation enthalpies.", "The formation energy is relative to hcp Tl, fcc Pb, Cr's fitted energy and Cl₂'s fitted energy.", "Our list of phases has no other structure of this formula, so none was compared.", "Its gap is called direct or indirect in the zone of the magnetic cell, which is twice as large as the crystal's primitive cell and folds its bands.", "In our tests on five chlorides and bromides, the gap in r²SCAN with a U was up to 1.5 eV too narrow.", "r²SCAN+U+rVV10 can choose the wrong magnetic order, or give one to a crystal that really has none."], "structure": {"cell": {"a": 6.957, "c": 6.369}, "sites": [["Tl", "1a", 0, 0, 0], ["Pb", "1d", "1/3", "2/3", 0.5], ["Cr", "1f", "2/3", "1/3", 0.5], ["Cl", "6l", 0.3951, 0.0551, 0.7193]], "relaxed_in": "r²SCAN+U+rVV10 (U = 1 eV on Cr)", "before_relaxation": {"source": "a calculated one from the Alexandria database", "space_group": "P312", "cell": {"a": 7.015, "c": 6.712}, "sites": [["Tl", "1a", 0, 0, 0], ["Pb", "1d", "1/3", "2/3", 0.5], ["Cr", "1f", "2/3", "1/3", 0.5], ["Cl", "6l", 0.3958, 0.0564, 0.7084]]}}, "values": {"formation_energy_eV_per_atom": -1.298, "energy_above_hull_meV_per_atom": 78, "band_gap_eV": 2.2, "gap_is_direct": false, "least_direct_gap_eV": 2.25, "density_g_per_cm3": 4.21, "volume_Å3_per_atom": 29.66, "magnetic_order": "antiferromagnetic", "kind_of_order_is_decided_in_this_method": true, "net_moment_μB_per_formula_unit": 0.0, "formation_energy_with_spin_orbit_eV_per_atom": -1.243, "band_gap_with_spin_orbit_eV": 2.16, "dimensions_of_bonding": 3, "is_polar": false, "nearest_neighbours_Å": {"Cr–Cl": 2.37, "Pb–Cl": 2.88, "Tl–Cl": 3.14}, "neighbours": {"Tl": "6 Cl at 3.14 Å [TlCl₆ octahedron, angles 81 to 98°]", "Pb": "6 Cl at 2.88 Å [PbCl₆ octahedron, angles 71 to 98°]", "Cr": "6 Cl at 2.37 Å [CrCl₆ octahedron]", "Cl": "1 Cr at 2.37 Å, 1 Pb at 2.88 Å and 1 Tl at 3.14 Å"}, "lowest_mixture_of_other_formulas": [{"formula": "Tl3Cr2Cl9", "space_group": "P6_3/mmc", "share_of_atoms": 0.518, "formation_energy_eV_per_atom": -1.353, "structure_is_from": "Alexandria"}, {"formula": "PbCl2", "space_group": "Pnma", "share_of_atoms": 0.333, "formation_energy_eV_per_atom": -1.389, "structure_is_from": "the Materials Project"}, {"formula": "CrCl3", "space_group": "R-3", "share_of_atoms": 0.148, "formation_energy_eV_per_atom": -1.428, "structure_is_from": "the Materials Project"}], "energy_above_that_mixture_meV_per_atom": 78}, "notes_on_the_results": {"notes": ["Through its 6 Cl, Tl shares corners with 6 Pb and 6 Cr. Through its 6 Cl, Pb shares edges with 3 Cr, and corners with 6 Tl. Through its 6 Cl, Cr shares edges with 3 Pb, and corners with 6 Tl.", "Occupations of the d shells' natural orbitals, out of 1 for each spin, with U = 1 eV on Cr: Cr, majority 0.98 × 3, 0.37 × 2 and minority 0.25 × 2, 0.08 × 3."]}, "run_times": {"relaxation_and_ground_state": ["The learned potential PET-OMat, first guess at the structure, which DFT may not use (9 atoms): 7 s on 4 vCPUs (AMD EPYC).", "r²SCAN+U+rVV10 single point, 4 runs: from 13 s (9 atoms, 4×4×4 k-mesh, light settings) to 26 s (9 atoms, 4×4×4 k-mesh, spin-polarised) on 4 vCPUs (Intel Xeon), summing to 78 s.", "r²SCAN+U+rVV10 single point, 2 runs (18 atoms, 32 k-points, spin-polarised, light settings): 25 to 29 s each on 16 vCPUs (Intel Xeon).", "r²SCAN+U+rVV10 relaxation, 4 runs (spin-polarised): from 8 s (9 atoms, 192 k-points, 2 steps) to 34 s (9 atoms, 4×4×4 k-mesh, 7 steps) on 16 vCPUs, summing to 89 s.", "r²SCAN+U+rVV10 single point with band energies, 4 runs (18 atoms, spin-polarised): from 9 s (18 k-points, bands at 14 k-points) to 66 s (96 k-points, bands at 51 k-points) on 16 vCPUs, summing to 2.7 min.", "r²SCAN+U+rVV10+SOC single point with band energies (18 atoms, 18 k-points, bands at 14 k-points): 43 s on 16 vCPUs (Intel Xeon).", "Together these used 99 vCPU-minutes."]}}